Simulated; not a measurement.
{"formula": "Ba3TeSe2", "space_group": "P-3m1", "property": "electric field gradients and quadrupole couplings", "method": {"name": "r²SCAN+rVV10", "program": "dft", "known_error": "In our tests on 74 crystals, 83 quadrupole couplings of various elements lay typically 10% from the measured ones, and within 25% four times in five, though small ones can be far off."}, "notes": ["The gradients are for atoms at rest. Vzz is the tensor's principal value of largest size. A coupling is the size of eQVzz/h, for the isotope's tabulated quadrupole moment Q (Stone, IAEA, INDC(NDS)-0833, 2021). A site's number counts its element's sites in the structure's order.", "Spin–orbit coupling is left out, which can move the gradients at and beside Te. In our tests it moved some heavy elements' by next to nothing, and Bi's in Bi₂Se₃ by over half.", "The remaining notes are on the crystal's structure and ground state.", "The gap in r²SCAN+rVV10 is typically 20 to 30% too narrow, by our tests.", "With spin–orbit coupling a gap in r²SCAN+rVV10 is usually too narrow, so it needn't be nearer the real one than the gap without."], "structure": {"cell": {"a": 4.763, "c": 11.7}, "sites": [["Ba", "1a", 0, 0, 0], ["Ba", "2d", "1/3", "2/3", 0.3199], ["Te", "1b", 0, 0, 0.5], ["Se", "2d", "1/3", "2/3", 0.8399]], "relaxed_in": "r²SCAN+rVV10", "starting_structure": "a calculated one from the Open Quantum Materials Database"}, "values": {"sites": {"Ba1": {"Vzz_1e21_V_per_m2": 1.48, "asymmetry": 0.0, "Vzz_axis": "along c", "isotope": "137Ba", "quadrupole_coupling_size_MHz": 8.46, "highest_NQR_line_MHz": 4.23}, "Ba2": {"Vzz_1e21_V_per_m2": -0.38, "asymmetry": 0.0, "Vzz_axis": "along c", "isotope": "137Ba", "quadrupole_coupling_size_MHz": 2.15, "highest_NQR_line_MHz": 1.08}, "Te": {"Vzz_1e21_V_per_m2": 3.15, "asymmetry": 0.0}, "Se": {"Vzz_1e21_V_per_m2": -0.8, "asymmetry": 0.0}}}, "ground_state": {"method": "r²SCAN+rVV10", "program": "dft", "energy_above_hull_meV_per_atom": 11, "magnetic_order": "none"}, "run_times": {"this_property": ["r²SCAN+rVV10 single point with electric field gradients (6 atoms, 243 k-points): 15 s on 4 vCPUs (AMD EPYC)."]}}